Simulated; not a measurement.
{"formula": "Ca2SnIrO6", "space_group": "P2_1/c", "property": "magnetic ground state among collinear orders", "method": {"name": "r²SCAN", "program": "The DFT code, and the DFT code for spin–orbit coupling, in r²SCAN's locally collinear form", "known_error": "On insulators without a U in our tests, it told rightly whether a magnet has a net moment or is an antiferromagnet in 124 of 135, missed measured ordered moments by 0.4 μB on average, and gave an order to 9 of 22 that really have none. Its competing phases and elements may have used any of our builds. Put on one zero, their energies agreed within 0.13 meV per atom in nine of ten, but about one magnetic run in fifty ended in another state."}, "notes": ["The moments are spins alone, and a site's is that within a sphere whose radius is about 0.4 of its atom's shortest bond. That holds only a third to three quarters of a 4d or 5d ion's spin.", "A label such as O1 counts that element's sites, in the structure's order.", "The values with spin–orbit coupling rest on a further run, with no atom moved and the spins started along c. All the others leave it out.", "The magnetic orders were compared without spin–orbit coupling, which is strong on Ir, and can change which is lowest."], "caution": "Some of these results are doubtful; see the notes after them.", "values": {"magnetic_order": "antiferromagnetic", "kind_of_order_is_decided_in_this_method": true, "net_moment_μB_per_formula_unit": 0.0, "site_moments_μB": {"Ir": [0.45, -0.45], "O1": [0.06, -0.06], "O2": [0.07, -0.07]}, "with_spin_orbit": {"sizes_of_spin_moments_μB": {"Ir": 0.13}}, "without_it_on_the_same_k_points": {"sizes_of_spin_moments_μB": {"Ir": 0.45}}, "list_of_orders": [{"order": "the ground state's order (spins opposed in all of the Ir–Ir pairs at 5.43 Å, none at 5.49 Å and none at 5.68 Å)", "energy_meV_per_magnetic_atom": -8.1}, {"order": "spins opposed in all of the Ir–Ir pairs at 5.43 Å, half at 5.49 Å and none at 5.68 Å", "energy_meV_per_magnetic_atom": -3.1}, {"order": "spins opposed in none of the Ir–Ir pairs at 5.43 Å, half at 5.49 Å and all at 5.68 Å", "energy_meV_per_magnetic_atom": -2.2}, {"order": "spins opposed in none of the Ir–Ir pairs at 5.43 Å, half at 5.49 Å and none at 5.68 Å", "energy_meV_per_magnetic_atom": -1.5}, {"order": "parallel spins", "energy_meV_per_magnetic_atom": 0}]}, "structure": {"cell": {"a": 5.426, "b": 5.683, "c": 9.392, "beta": 124.32}, "sites": [["Ca", "4e", 0.2683, 0.058, 0.7505], ["Sn", "2a", 0, 0, 0], ["Ir", "2d", 0.5, 0, 0.5], ["O", "4e", 0.151, 0.0404, 0.2556], ["O", "4e", 0.2527, 0.6973, 0.0524], ["O", "4e", 0.3595, 0.1982, 0.0538]], "relaxed_in": "r²SCAN", "starting_structure": "a calculated one from the Alexandria database"}, "ground_state": {"method": "r²SCAN", "program": "The DFT code, and the DFT code for spin–orbit coupling, in r²SCAN's locally collinear form", "energy_above_hull_meV_per_atom": 57}, "notes_on_the_results": {"notes": ["By their coarse meshes of k-points, the list's energies can be several meV off.", "Spins are opposed in all of the Ir–Ir pairs at 5.43 Å and in none at 5.49 Å. The spins form alternating (100) layers, 4.5 Å apart.", "This is the lowest state found from nine collinear starts. The list's distances and energies, per Ir, are from rougher runs with fewer k-points, on the structure relaxed from parallel spins. With the full k-points, and relaxed only where that promised a gain, this state lies 8.1 meV per Ir below parallel spins. Relaxing this order promised next to no gain, so its structure is the one to which the parallel start relaxed. The list leaves out further states, from −0.7 up.", "Without a U, the gap in r²SCAN of a compound with moments on an open d shell can be several times too narrow.", "The two runs' gaps are 0.42 eV with the coupling and 0.40 eV without it. The gap with the coupling is given as it stands, so its difference from the ground state's own gap includes the change of PAW data. With the coupling, single spins ended up to 88° from their starting order and axis, so its changes include that.", "With spin–orbit coupling, Ir's spin density can point many ways within each atom, and r²SCAN has no unique form for that. The run with it takes the locally collinear form, which follows the spin's direction at each point. The gap and Ir's spin can depend strongly on that choice, and on the code. The projected form, which is the DFT code's default and takes only the spin along one axis, tends to give narrower gaps, and the multicollinear form wider ones. None is known to be the most accurate.", "The integral of the spin density's size, whatever its direction, is 1.00 μB per formula unit with the coupling and 1.02 without it."]}}